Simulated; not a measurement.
{"step": "AlI2* → AlI* + I*", "face": "Cu(111)", "about": "Part of a network of reactions for the thermal atomic layer deposition of Cu on itself. The slab was cut from the crystal at rev-vdW-DF2's lattice (a = 3.608 Å), and is 6.2 Å thick, with its lowest 50% of atoms held. In rev-vdW-DF2's tests of this slab with Cl, CO and an adatom, a finer k-mesh than the energies' moved an energy of adsorption by up to 0.02 eV (1.4%), a wider cell (where the site was the same) by 0.03 eV (2.2%), and more held layers by 0.04 eV (3.0%), where the percentages are of those energies' mean size.", "method": "Plane-wave PAW DFT in our DFT code. rev-vdW-DF2 made the structures and vibrations, from starts that learned potentials proposed, and r²SCAN+rVV10, optB88-vdW and RPBE are single points on those structures. optB88-vdW is close kin to rev-vdW-DF2, so their agreement shows little, and RPBE has no dispersion, so it binds large fragments too weakly. A star marks what is adsorbed. Each fragment is alone in its cell on a clean face, where a film that grows is crowded and rough. Energies are electronic, with no zero-point energy unless they say so. The slab is Cu64, with its lowest 32 atoms held, in a cell of 0.90 nm² by 22.5 Å, with a dipole correction. Its k-mesh is 2×2 shifted for structures and 4×4 shifted for energies, which are extrapolated from a Gaussian smearing of 0.2 eV. Each energy had a search for lower electronic states. rev-vdW-DF2's also tested for a magnet, and the other methods have spin only where it found one. Wavenumbers are with the slab held still, so by the reduced mass the stretch of a bond to one of its atoms is too low, by up to about half where that atom is much the lighter. Reactants and products are each at their lowest found, and apart, from runs that aren't among those timed here. Atoms count as bonded within 1.22 times the sum of their covalent radii plus 0.1 Å, and hollows of different stacking aren't told apart.", "search": "The learned potential PET-MAD began 18 scans and 40 guesses with the bonds half made, and refined the lowest, which it also tried at 24 other places. Another learned potential climbed from 32 copies of the lowest tops. DFT tried 4 of the lowest paths, and a lower one may exist. Moves between sites and conformers are taken to be faster than the step. One calculator jumped between all these structures, which is the likely cause of any warning on its trajectory's energy.", "known_errors": ["Against 15 barriers of small molecules on Ru, Rh, Ir and NiAl, derived from measurements (three are those of functionals that match molecular beams, one of them RPBE), the mean absolute error was 0.41 eV (46% of the mean size) in rev-vdW-DF2, 0.50 (55%) in r²SCAN+rVV10, 0.35 (39%) in optB88-vdW and 0.16 (18%) in RPBE. On average rev-vdW-DF2 put the 7 from the gas 0.56 eV (77%) too low, the 5 splittings on the surface 0.29 eV (31%) too low and the 3 recombinations 0.28 eV (22%) too high. In rev-vdW-DF2, 29 differences between them of over 0.2 eV (0.87 on average) were 58% off, and 86% had the right sign. So rev-vdW-DF2 missed our pass mark (0.2 eV and 25%, with differences under 50% off and 85% right in sign). RPBE met it. Trends between faces are barely tested. No measured case had a halogen, a precursor or a large ligand, or was on Mo or a silicide.", "In all 26 whole reactions that were checked against tabulated enthalpies (of metal halides, carbonyls and RuO₄), all four methods put the way from the gaseous precursor to the film too far uphill, by a mean 1.6 to 1.9 eV a molecule (47% to 57% of the mean size). Their spread doesn't show this error, and how it's shared among the steps is unknown.", "A random 162 steps were searched again on PET-MAD alone, about three times as hard and from another seed. In rev-vdW-DF2 its top was over 0.1 eV lower (about 14% of a typical barrier) in 24, and that much higher in 11. Only 10 of the lower ones were converged saddles that lead to the products, and those were at most 0.5 eV lower.", "As a test of the program alone, VASP made r²SCAN+rVV10 single points on the same structures for 1099 steps of smaller fragments without spin. Its barriers differed from our DFT code's by a mean 0.004 eV (0.6% of their mean size), and by at most 0.03."], "outcome": "The top is a saddle that was converged on DFT's forces, with a negative curvature along its mode. DFT relaxations from its two sides gave the structures before and after it. Those could stop at 0.05 eV/Å, so either may be a shelf and no true minimum.", "top_above_the_reactants_eV": {"rev-vdW-DF2": -0.01, "r²SCAN+rVV10": -0.02, "optB88-vdW": -0.01, "RPBE": 0.0, "range": "0.02 eV, of values near zero (0.01 eV without RPBE)"}, "reaction_energy_eV": {"rev-vdW-DF2": -0.12, "r²SCAN+rVV10": -0.19, "optB88-vdW": -0.1, "RPBE": -0.13, "range": "0.09 eV, 67% of their mean size (0.09 eV without RPBE)", "signs": "agree"}, "rates": {"about": "By transition-state theory, at kT/h over the highest in free energy of the top and the two sides, with no tunnelling, diffusion or count of equivalent paths. Where two fragments meet, a constant is per site, and is to be multiplied by both coverages. The adsorbate's atoms vibrate harmonically on a rigid slab, with imaginary modes and those under 50 cm⁻¹ raised to that, which understates the entropy of what is loosely bound.", "°C": [200, 300, 400], "forward": {"rev-vdW-DF2_zero_point_change_to_the_top_eV": -0.01, "rev-vdW-DF2_prefactor_over_the_top_at_300_°C_per_s": "2.2e+12", "log10_rate_constant_per_s": {"rev-vdW-DF2": [12.5, 12.5, 12.5], "r²SCAN+rVV10": [12.6, 12.6, 12.6], "optB88-vdW": [12.5, 12.4, 12.4], "RPBE": [12.3, 12.3, 12.3], "range": [0.3, 0.3, 0.3], "range_without_RPBE": [0.1, 0.2, 0.2]}}, "backward": {"rev-vdW-DF2_zero_point_change_to_the_top_eV": -0.01, "rev-vdW-DF2_prefactor_over_the_top_at_300_°C_per_s": "2.7e+12", "log10_rate_constant_per_s": {"rev-vdW-DF2": [11.4, 11.6, 11.7], "r²SCAN+rVV10": [10.8, 11.1, 11.3], "optB88-vdW": [11.5, 11.6, 11.8], "RPBE": [11.1, 11.3, 11.5], "range": [0.7, 0.5, 0.5], "range_without_RPBE": [0.7, 0.5, 0.5]}}}, "in_rev-vdW-DF2": {"apart": {"AlI2*": "Al to 3 Cu; I to 3 Cu", "AlI*": "Al to 3 Cu", "I*": "I to 3 Cu"}, "along_the_path": {"before": {"eV_against_the_top_on_the_structures_mesh": -0.01, "parting_Al1–I2_Å": 2.92, "bonded": "Al to 3 Cu; I to 3 Cu"}, "top": {"eV_against_the_top_on_the_structures_mesh": 0.0, "parting_Al1–I2_Å": 3.19, "bonded": "Al to 3 Cu; I to 3 Cu"}, "after": {"eV_against_the_top_on_the_structures_mesh": -0.12, "parting_Al1–I2_Å": 4.23, "bonded": "Al to 3 Cu; I to 3 Cu"}}, "at_the_top": {"bonds_to_the_slab_Å": {"Al1–Cu(s)": [2.38, 2.39, 2.64], "I2–Cu(s)": [2.69, 2.76, 2.86]}, "own_bonds_Å": {"Al1–I2": 3.19, "Al1–I3": 2.49}, "bader_charge_e": 0.49, "bader_charges_e": {"Al1": 1.48, "I2": -0.31, "I3": -0.68}, "work_function_eV": {"clean": 5.02, "with_it": 5.01}, "d_band_centre_of_the_bonded_atoms_when_clean_eV": -2.44, "largest_move_of_a_slab_atom_Å": 0.1, "wavenumbers_cm-1": "5 18 24 31 44 92 111 140 416", "structure_Å": "Al1 0.00 0.00 1.92; I2 3.15 -0.20 2.37; I3 -0.59 0.12 4.33; Cu(s) -0.91 -1.01 -0.03; Cu(s) 1.62 -0.98 0.08; Cu(s) 0.38 1.30 -0.05; Cu(s) 4.24 -0.99 0.04; Cu(s) 2.96 1.28 0.05"}}, "doubts": ["Some of these results are doubtful; see the notes after them."], "notes_on_the_results": {"doubts": ["On a rigid slab the saddle has no imaginary mode, so its lowest one is left out of the rates."]}, "run_times": ["a search for a fragment's poses with the learned potential PET-MAD (67 atoms): 388 s on 16 vCPUs (AMD EPYC).", "a search for a step's saddles with the learned potential PET-MAD (67 atoms): 489 s on 16 vCPUs (AMD EPYC).", "rev-vdW-DF2 search for a saddle and its ends in our DFT code, with the learned potential PET-MAD choosing the steps, 2 runs (67 atoms): 754 to 987 s each on 16 vCPUs (AMD EPYC, Intel Xeon).", "rev-vdW-DF2 relaxation of a slab in our DFT code (64 atoms): 33 s on 16 vCPUs (AMD EPYC).", "rev-vdW-DF2 single point on a slab in our DFT code, with a search for lower electronic states, 3 runs (64 to 67 atoms): 61 to 339 s each on 16 vCPUs (AMD EPYC, Intel Xeon).", "r²SCAN+rVV10 single point on a slab in our DFT code, with a search for lower electronic states, 2 runs (64 to 67 atoms): 156 to 203 s each on 16 vCPUs (AMD EPYC).", "optB88-vdW single point on a slab in our DFT code, with a search for lower electronic states, 2 runs (64 to 67 atoms): 51 to 108 s each on 16 vCPUs (AMD EPYC, Intel Xeon).", "RPBE single point on a slab in our DFT code, with a search for lower electronic states, 2 runs (64 to 67 atoms): 39 to 42 s each on 16 vCPUs (AMD EPYC).", "searches for saddles and their ends with a learned potential, and not DFT (67 atoms): 9 s on one shared H100.", "rev-vdW-DF2 force constants of an adsorbate by finite differences in our DFT code (67 atoms): 256 s on 16 vCPUs (AMD EPYC)."]}